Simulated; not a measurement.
{"material": "amorphous Si₅₈H₂₂C₁₅N₅ at 1.983 g/cm³", "family": "covalent amorphous films", "design": {"base": "Si", "second": "H", "second_percent": 22, "third": "C", "third_percent": 15, "fourth": "N", "fourth_percent": 5, "packing": 85}, "nominal_atomic_percent": {"C": 15.0, "H": 22.0, "N": 5.0, "Si": 58.0}, "method": "One cell of this glass, which learned potentials quenched from the melt and DFT then relaxed. One cell's values scatter about the glass's. Springs hindered gas molecules from forming while it was hot, and where there is Si they also hinder any O from bonding to C or H. The density is an input. So fast a quench leaves far more dangling bonds than a real film has, and the composition may really crystallise or unmix. VASP then calculated the cells in r²SCAN+rVV10 at one k-point, without spin. A cell counts as relaxed if no force is over 0.15 eV/Å. A learned potential proposes how the ions follow a strain or a field, and directions in which it slides are pinned. That can leave one cell's modulus a fifth too high. The moduli are Voigt's averages, an upper bound. Neighbours are counted within 0.4 Å of the sum of their covalent radii but not across four-membered rings, and their means are over the atoms other than hydrogen. The mean bond length averages each kind of bond's median, and leaves out bonds to hydrogen. The formation energy is from the elements' crystals and molecules, whose runs had their own cutoff and k-meshes, with no correction. The electrons' responses are plain r²SCAN's. The spectrum is of independent electrons on a finer mesh, with the empty bands raised by HSE06's shift. The index is at 633 nm, from ε∞ in a finite field, with that spectrum's dispersion. A defect's absorption can pull a cell's index below √ε∞.", "check_against_measurements": {"summary": "Against measurements on deposited films, at their measured densities, this method's mean error, and its root-mean-square error in a change, were: Young's modulus 15% high and 31% (9 cases, and 4 with no value); index 31% high and 76% (10 cases, and 7 with no value); dielectric constant κ 4% low and 23% (13 cases, and 1 with no value). Over amorphous materials of all sorts, they were 1% high and 2% for 50 bond lengths, and 1% high and 13% for 53 coordination numbers. The index did no better than predicting no change. No formation energy or thermal conductivity was compared.", "properties": {"Young's modulus": {"bar": "missed, with an error in a change of 31%, against a bar of 22% and 143% for predicting no change", "least_change_taken_as_resolved": "37%"}, "dielectric constant κ": {"bar": "missed, with an error in a change of 23%, against a bar of 15% and 40% for predicting no change", "least_change_taken_as_resolved": "27%"}, "mean bond length": {"bar": "missed, with an error in a change of 2.7% among films, against a bar of 2% and 22% for predicting no change", "least_change_taken_as_resolved": "4%"}, "mean coordination number": {"bar": "missed, with an error in a change of 13% (15% among films), against a bar of 10% and 69% for predicting no change", "least_change_taken_as_resolved": "17%"}}, "failed": {"refractive index": "an error in a change of 76%, against a bar of 3.5% and 18% for predicting no change"}}, "caution": "Some of these results are doubtful; see the notes after them.", "atoms_in_the_cell": {"C": 18, "H": 26, "N": 6, "Si": 69}, "density_g_per_cm3": 1.983, "youngs_modulus_gpa": 79.632, "mean_coordination": 3.828, "mean_bond_length_angstrom": 2.182, "formation_energy_ev_per_atom": 0.158, "pressure_gpa": -1.63, "bulk_modulus_gpa": 47.99, "shear_modulus_gpa": 32.544, "hse06_gap_between_levels_at_gamma_ev": 0.215, "failures": ["It gave no response to a field. Its gap in r²SCAN is under 0.25 eV, which is too narrow for a finite field."], "structure_from_the_learned_potential": {"cubic_cell_side_angstrom": 12.377, "positions_angstrom": {"C": [[6.468, 5.232, 4.962], [7.531, 0.193, 6.427], [5.443, 10.528, 5.865], [7.981, 0.11, 7.686], [1.833, 3.905, 8.088], [4.519, 0.858, 4.71], [5.999, 3.953, 4.372], [9.767, 7.122, 6.088], [0.156, 2.682, 2.106], [4.819, 9.704, 6.945], [0.449, 6.246, 6.177], [0.8, 2.164, 3.104], [6.722, 2.833, 4.261], [7.207, 7.893, 7.243], [1.459, 1.329, 3.849], [6.855, 12.011, 3.597], [11.807, 7.844, 8.598], [12.2, 5.966, 2.309]], "H": [[7.752, 2.853, 4.613], [5.861, 5.488, 5.837], [1.309, 6.103, 6.831], [8.315, 4.275, 7.379], [6.341, 6.055, 4.25], [1.228, 8.808, 6.768], [2.085, 4.862, 8.551], [10.412, 1.442, 8.03], [4.07, 9.001, 6.554], [10.862, 5.404, 7.862], [6.685, 7.442, 6.394], [11.789, 1.571, 10.133], [0.789, 3.94, 7.778], [4.966, 3.96, 4.021], [4.966, 1.032, 5.701], [0.708, 7.048, 5.49], [7.229, 1.176, 6.063], [11.816, 3.491, 2.178], [9.078, 6.312, 6.355], [11.521, 1.015, 5.967], [7.554, 7.056, 7.856], [0.318, 5.344, 5.577], [2.87, 2.997, 5.424], [2.455, 3.79, 7.203], [7.802, 12.016, 3.045], [7.515, 5.177, 5.256]], "N": [[8.462, 9.935, 5.362], [6.755, 10.212, 9.005], [11.571, 6.696, 3.349], [11.325, 0.934, 0.151], [10.726, 8.808, 4.249], [9.505, 9.68, 7.981]], "Si": [[9.451, 4.828, 10.412], [1.784, 12.001, 0.989], [5.531, 10.892, 2.797], [9.81, 7.596, 0.68], [1.542, 9.51, 1.282], [4.381, 2.798, 10.099], [0.995, 3.403, 11.27], [0.335, 7.195, 10.222], [6.381, 6.434, 0.82], [5.067, 1.618, 1.375], [0.955, 11.991, 3.274], [6.096, 1.166, 10.241], [11.726, 5.076, 11.043], [8.362, 3.691, 12.184], [8.303, 11.789, 0.086], [1.956, 8.707, 3.535], [9.016, 7.181, 10.797], [11.878, 9.253, 11.297], [4.292, 11.331, 4.677], [11.062, 5.599, 0.897], [2.811, 6.919, 10.834], [0.443, 1.742, 0.533], [2.105, 2.545, 9.346], [5.485, 11.315, 9.668], [5.946, 8.868, 8.18], [8.237, 7.019, 2.368], [0.37, 9.326, 7.862], [2.063, 10.678, 4.821], [3.324, 8.639, 12.353], [8.313, 10.92, 8.674], [1.813, 10.76, 9.107], [4.561, 7.562, 1.721], [11.404, 0.545, 7.379], [8.059, 1.46, 9.031], [7.006, 1.403, 0.092], [1.118, 0.536, 8.411], [8.728, 8.69, 6.585], [10.936, 10.615, 7.048], [10.353, 8.687, 9.47], [6.819, 7.75, 11.305], [4.777, 10.419, 11.714], [2.378, 12.276, 6.617], [3.894, 11.063, 7.956], [4.264, 3.403, 0.03], [2.846, 1.561, 5.038], [5.081, 7.098, 9.723], [9.232, 12.224, 10.369], [3.208, 6.72, 3.48], [5.84, 4.736, 9.597], [11.344, 9.4, 1.231], [8.008, 3.877, 8.786], [10.117, 10.31, 4.797], [2.454, 4.962, 12.318], [10.076, 0.497, 1.277], [0.864, 11.145, 11.193], [7.116, 11.126, 5.312], [11.317, 6.649, 7.19], [1.599, 5.926, 1.993], [5.918, 1.302, 3.575], [9.136, 4.583, 1.856], [8.647, 2.303, 1.776], [10.048, 7.207, 4.187], [11.022, 11.4, 2.811], [6.221, 4.523, 11.934], [6.903, 9.786, 0.137], [11.458, 0.33, 10.894], [4.157, 11.893, 1.013], [12.063, 8.372, 3.247], [6.454, 8.859, 2.269]]}}, "structure_relaxed_by_dft": {"cubic_cell_side_angstrom": 12.377, "positions_angstrom": {"C": [[6.349, 5.261, 5.057], [7.592, 0.196, 6.359], [5.436, 10.52, 5.85], [8.037, 0.112, 7.626], [1.822, 3.977, 8.092], [4.539, 0.861, 4.677], [5.937, 4.002, 4.378], [9.794, 7.108, 6.099], [0.041, 2.682, 2.167], [4.813, 9.652, 6.913], [0.488, 6.268, 6.163], [0.763, 2.175, 3.124], [6.683, 2.892, 4.276], [7.237, 7.872, 7.268], [1.463, 1.338, 3.829], [6.836, 12.018, 3.549], [11.849, 7.846, 8.586], [12.241, 5.925, 2.287]], "H": [[7.694, 2.916, 4.691], [5.723, 5.434, 5.944], [1.349, 6.149, 6.825], [8.329, 4.266, 7.34], [6.202, 6.137, 4.411], [1.29, 8.858, 6.783], [2.071, 4.927, 8.583], [10.382, 1.395, 8.087], [4.071, 8.931, 6.535], [10.909, 5.404, 7.873], [6.728, 7.38, 6.429], [11.843, 1.498, 10.084], [0.768, 4.012, 7.799], [4.926, 4.014, 3.961], [4.978, 1.019, 5.682], [0.732, 7.076, 5.472], [7.323, 1.187, 5.978], [11.485, 3.216, 2.332], [9.105, 6.303, 6.397], [11.428, 1.087, 5.964], [7.615, 7.062, 7.91], [0.373, 5.356, 5.57], [2.875, 2.985, 5.436], [2.43, 3.893, 7.189], [7.772, 11.974, 2.971], [7.396, 5.216, 5.372]], "N": [[8.476, 9.916, 5.354], [6.763, 10.221, 8.971], [11.588, 6.625, 3.349], [11.256, 1.032, 0.143], [10.746, 8.76, 4.236], [9.543, 9.675, 7.98]], "Si": [[9.467, 4.797, 10.407], [1.739, 12.044, 0.946], [5.459, 10.922, 2.73], [9.864, 7.53, 0.663], [1.567, 9.509, 1.324], [4.398, 2.814, 10.086], [1.031, 3.393, 11.263], [0.371, 7.182, 10.205], [6.364, 6.447, 0.894], [5.075, 1.647, 1.339], [0.922, 12.002, 3.243], [6.074, 1.154, 10.181], [11.764, 5.061, 10.994], [8.35, 3.58, 12.16], [8.263, 11.785, 0.072], [1.969, 8.721, 3.596], [9.014, 7.152, 10.805], [11.861, 9.237, 11.295], [4.302, 11.336, 4.631], [11.134, 5.553, 0.84], [2.854, 6.912, 10.851], [0.373, 1.831, 0.558], [2.123, 2.576, 9.315], [5.473, 11.307, 9.621], [5.95, 8.85, 8.168], [8.31, 6.811, 2.335], [0.399, 9.357, 7.865], [2.07, 10.722, 4.792], [3.371, 8.635, 0.001], [8.329, 10.928, 8.641], [1.766, 10.843, 9.148], [4.576, 7.629, 1.775], [11.384, 0.565, 7.366], [8.052, 1.451, 8.991], [6.977, 1.4, 0.01], [1.121, 0.588, 8.359], [8.741, 8.662, 6.572], [10.965, 10.624, 7.014], [10.367, 8.663, 9.448], [6.819, 7.733, 11.34], [4.792, 10.438, 11.7], [2.386, 12.297, 6.586], [3.866, 11.032, 7.921], [4.293, 3.441, 0.024], [2.873, 1.562, 5.006], [5.124, 7.095, 9.715], [9.205, 12.217, 10.37], [3.245, 6.743, 3.536], [5.899, 4.726, 9.622], [11.435, 9.343, 1.268], [8.045, 3.864, 8.754], [10.13, 10.265, 4.772], [2.469, 4.967, 12.343], [10.019, 0.516, 1.28], [0.786, 11.146, 11.219], [7.11, 11.122, 5.283], [11.353, 6.649, 7.177], [1.646, 5.919, 2.019], [5.945, 1.337, 3.549], [9.227, 4.542, 1.78], [8.595, 2.316, 1.899], [10.049, 7.15, 4.181], [11.018, 11.368, 2.77], [6.262, 4.562, 11.967], [6.898, 9.771, 0.196], [11.405, 0.343, 10.921], [4.115, 11.933, 0.972], [12.109, 8.284, 3.294], [6.489, 8.914, 2.37]]}}, "notes_on_the_results": {"known_limit": "A later test found that the cells of amorphous Si₅₈H₂₂C₁₅N₅ at 1.983 g/cm³ (a packing of 85) have partly unmixed. On average, Si is 81% of the atoms in a cell's richer half and 41% in the other, where a random mix would give about 66% and 51%. The means over the cells may therefore depend on their size, and needn't be a uniform film's. "}, "run_times": ["melt and quenches on learned NEPs in LAMMPS, and an anneal on PET-MAD-S 1.6, 6 runs (117 to 119 atoms): 3,050 to 3,279 s each on 4 vCPUs (Intel Xeon).", "r²SCAN+rVV10 relaxation in VASP, 6 runs (117 to 119 atoms): 724 to 2,940 s each on 16 vCPUs (AMD EPYC).", "r²SCAN response to a field in VASP, 2 runs (119 atoms): 3,110 to 3,461 s each on 16 vCPUs (AMD EPYC).", "r²SCAN+rVV10 force constants in VASP (119 atoms): 1,026 s on 16 vCPUs (AMD EPYC).", "r²SCAN+rVV10 elastic constants in VASP, 6 runs (117 to 119 atoms): 1,051 to 4,948 s each on 16 vCPUs (AMD EPYC).", "HSE06 levels in VASP, 4 runs (117 to 119 atoms): 102 to 364 s each on 16 vCPUs (AMD EPYC, Intel Xeon).", "r²SCAN optical spectrum in VASP, 4 runs (117 to 119 atoms): 715 to 1,388 s each on 16 vCPUs (AMD EPYC).", "r²SCAN+rVV10 force constants in VASP, with no result: 588 s on 16 vCPUs (AMD EPYC).", "r²SCAN response to a field in VASP, with no result, 2 runs: 80 to 121 s each on 16 vCPUs (AMD EPYC, Intel Xeon)."]}